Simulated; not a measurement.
{"formula": "ThRuH3", "space_group": "Cmcm", "property": "plasma frequency and Fermi velocity", "method": {"name": "r²SCAN", "program": "The DFT code and BoltzTraP2 26.3.1", "known_error": "In our tests on 28 metals, its plasma frequencies missed the measured ones by 13% in the median and were mostly too high, most of all in the magnets Fe and FeSn, at 1.7 and 2.6 times the measured."}, "notes": ["BoltzTraP2 interpolated the bands from 791 irreducible k-points. The sums over the Fermi surface are at 300 K, without spin–orbit coupling. The plasma frequency is Drude's, unscreened. All electrons are taken to have one mean free path λ, which isn't calculated. Correlations that make electrons heavier are left out."], "caution": "Some of these results are doubtful; see the notes after them.", "structure": {"cell": {"a": 3.971, "b": 11.641, "c": 4.814}, "sites": [["Th", "4c", 0, 0.1254, 0.25], ["Ru", "4c", 0, 0.4153, 0.25], ["H", "4c", 0, 0.9144, 0.25], ["H", "8f", 0, 0.3116, 0.5017]], "relaxed_in": "r²SCAN", "starting_structure": "a calculated one from the Alexandria database"}, "values": {"plasma_frequency_eV": 3.51, "rms_fermi_velocity_1e5_m_per_s": 6.25, "resistivity_times_mean_free_path_1e-16_ohm_m2": 26.3, "lowest_plasma_frequency_eV": 0.74, "highest_plasma_frequency_eV": 5.93, "resistivity_times_mean_free_path_along_best_axis_1e-16_ohm_m2": 9.3, "resistivity_times_mean_free_path_along_worst_axis_1e-16_ohm_m2": 489}, "ground_state": {"method": "r²SCAN", "program": "dft", "energy_above_hull_meV_per_atom": 0, "magnetic_order": "none"}, "notes_on_the_results": {"notes": ["The plasma frequency is 5.93 eV along a, 1.07 along b and 0.74 along c, with a root mean square of 3.51. On their own k-mesh, these sums have 0.13 states per eV and atom at the Fermi level.", "The resistivity times λ is 9.30 × 10⁻¹⁶ Ω m² along a, 216 along b and 489 along c, with a harmonic mean of 26.3.", "Its free electrons move almost only along one direction. Such a metal often opens a gap by a Peierls distortion, which needs a larger cell or less symmetry than the relaxation allows."]}, "run_times": {"this_property": ["r²SCAN single point with band energies (10 atoms, 420 k-points, bands at 122 k-points): 7 s on 4 vCPUs (AMD EPYC).", "r²SCAN single point with band energies, 4 runs (10 atoms, 420 k-points): from 6 s (bands at 318 k-points) to 17 s (bands at 320 k-points) on 16 vCPUs (Intel Xeon), summing to 48 s.", "BoltzTraP2, band interpolation and Boltzmann transport, 3 runs (10 atoms, 4 bands): from 2 s (122 irreducible k-points) to 4 s (791 irreducible k-points) on 4 vCPUs (AMD EPYC), summing to 8 s.", "Together these used 14 vCPU-minutes."]}}